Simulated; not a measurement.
{"formula": "MgAg2In2", "space_group": "P-3m1", "property": "electric field gradients and quadrupole couplings", "method": {"name": "r²SCAN", "program": "dft", "known_error": "In our tests on 74 crystals, 83 quadrupole couplings of various elements lay typically 10% from the measured ones, and within 25% four times in five, though small ones can be far off."}, "notes": ["The gradients are for atoms at rest. Vzz is the tensor's principal value of largest size. A coupling is the size of eQVzz/h, for the isotope's tabulated quadrupole moment Q (Stone, IAEA, INDC(NDS)-0833, 2021).", "Spin–orbit coupling is left out, which can move the gradients at and beside In. In our tests it moved some heavy elements' by next to nothing, and Bi's in Bi₂Se₃ by over half."], "caution": "Some of these results are doubtful; see the notes after them.", "structure": {"cell": {"a": 4.705, "c": 5.553}, "sites": [["Mg", "1a", 0, 0, 0], ["Ag", "2d", "1/3", "2/3", 0.1397], ["In", "2d", "1/3", "2/3", 0.6392]], "relaxed_in": "r²SCAN", "starting_structure": "a guess, made by putting other elements into another crystal's structure, and relaxing or resizing it with learned potentials"}, "values": {"sites": {"Mg": {"Vzz_1e21_V_per_m2": 2.26, "asymmetry": 0.0, "isotope": "25Mg", "quadrupole_coupling_size_MHz": 10.9, "highest_NQR_line_MHz": 3.26}, "Ag": {"Vzz_1e21_V_per_m2": -1.65, "asymmetry": 0.0}, "In": {"Vzz_1e21_V_per_m2": -9.16, "asymmetry": 0.0, "Vzz_axis": "along c (towards a neighbouring Ag)", "isotope": "115In", "quadrupole_coupling_size_MHz": 171, "highest_NQR_line_MHz": 28.5}}}, "ground_state": {"method": "r²SCAN", "program": "dft", "energy_above_hull_meV_per_atom": 1, "magnetic_order": "none"}, "notes_on_the_results": {"notes": ["By Löwdin's projections, In's p orbital along the axis of Vzz holds 1.00 electrons, and the two across it 0.82 each on average. These counts move charge from anions to cations, so they compare only between sites with like neighbours, and to about 0.03 electron. In our tests an imbalance of under 0.2 electron followed the gradient poorly.", "At Mg and Ag, a coarser mesh of k-points may change the gradient by up to a quarter, or by 0.04 × 10²¹ V/m² where it is small."]}, "run_times": {"this_property": ["r²SCAN single point with electric field gradients (5 atoms, 3,888 k-points): 12 s on 16 vCPUs (AMD EPYC).", "r²SCAN single point with electric field gradients (5 atoms, 2,304 k-points): 26 s on 4 vCPUs (AMD EPYC).", "r²SCAN single point (5 atoms, 972 k-points): 17 s on 4 vCPUs (Intel Xeon).", "Together these used 6.1 vCPU-minutes."]}}